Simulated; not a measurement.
{"formula": "Cs4PbCl6", "space_group": "R-3c", "property": "infrared spectrum", "method": {"name": "r²SCAN+rVV10, from the harmonic vibrations at Γ and the Born charges, with the response to a field in r²SCAN", "program": "dft", "known_error": "In our tests of r²SCAN on 200 measured infrared and Raman lines of 41 crystals, half of the frequencies were within 1.6% and nine in ten within 7%, soft ones worst, but no intensity was compared with a measurement."}, "notes": ["By symmetry, the optical modes are 4A1g + 10Eg, seen in Raman spectra alone; 6A2u + 11Eu, seen in infrared spectra alone; and 5A1u + 6A2g, seen in neither.", "Only a few kinds of bond are examined in naming a mode's motion, so it may also stretch others.", "The lines are at their harmonic, transverse frequencies. Stability away from Γ wasn't calculated. Intensities are areas, averaged over directions and for a mole of the formula as it's written. A relative one has the largest as 100, and is null where symmetry forbids the line. Brackets give the direction of the field that is absorbed. Only the main shares of the kinetic energy are given.", "The values leave out spin–orbit coupling.", "The remaining notes are on the crystal's structure and ground state.", "Without spin–orbit coupling, the gap in r²SCAN+rVV10 of a halide of Tl or Pb is typically about 10% too narrow.", "With spin–orbit coupling a gap in r²SCAN+rVV10 is usually too narrow, so it needn't be nearer the real one than the gap without."], "caution": "Some of these results are doubtful; see the notes after them.", "structure": {"cell": {"a": 13.037, "c": 16.576}, "sites": [["Cs", "6a", 0, 0, 0.25], ["Cs", "18e", 0.3738, 0, 0.25], ["Pb", "6b", 0, 0, 0], ["Cl", "36f", 0.0278, 0.1928, 0.3986]], "relaxed_in": "r²SCAN+rVV10", "starting_structure": "a calculated one from the Materials Project"}, "values": {"infrared_active_lines": 17, "strongest_line_cm-1": 124, "its_intensity_km_per_mol": 423, "total_intensity_km_per_mol": 1297, "highest_polar_longitudinal_frequency_cm-1": 187, "lines": [{"frequency_cm-1": 23, "symmetry": "Eg", "relative_intensity": null, "raman_active": true, "kinetic_energy": "Cs 83%, Cl 17%"}, {"frequency_cm-1": 40, "symmetry": "Eu (⊥ c)", "relative_intensity": 0, "raman_active": false, "kinetic_energy": "Pb 45%, Cs 38%, Cl 17%"}, {"frequency_cm-1": 42, "symmetry": "Eu (⊥ c)", "relative_intensity": 0, "raman_active": false, "kinetic_energy": "Cs 67%, Pb 20%"}, {"frequency_cm-1": 43, "symmetry": "A1u", "relative_intensity": null, "raman_active": false, "kinetic_energy": "Cs 44%, Pb 43%"}, {"frequency_cm-1": 44, "symmetry": "A1g", "relative_intensity": null, "raman_active": true, "kinetic_energy": "Cs 94%"}, {"frequency_cm-1": 45, "symmetry": "Eu (⊥ c)", "relative_intensity": 0, "raman_active": false, "kinetic_energy": "Cs 91%"}, {"frequency_cm-1": 47, "symmetry": "A2u (∥ c)", "relative_intensity": 0, "raman_active": false, "kinetic_energy": "Cs 75%, Pb 16%"}, {"frequency_cm-1": 47, "symmetry": "A2g", "relative_intensity": null, "raman_active": false, "kinetic_energy": "Cs 94%"}, {"frequency_cm-1": 50, "symmetry": "Eg", "relative_intensity": null, "raman_active": true, "kinetic_energy": "Cs 99%"}, {"frequency_cm-1": 54, "symmetry": "A2g", "relative_intensity": null, "raman_active": false, "kinetic_energy": "Cs 83%, Cl 17%"}, {"frequency_cm-1": 56, "symmetry": "Eg", "relative_intensity": null, "raman_active": true, "kinetic_energy": "Cs 91%"}, {"frequency_cm-1": 58, "symmetry": "Eu (⊥ c)", "relative_intensity": 2, "raman_active": false, "kinetic_energy": "Cs 51%, Pb 34%, Cl 15%"}, {"frequency_cm-1": 59, "symmetry": "A1u", "relative_intensity": null, "raman_active": false, "kinetic_energy": "Cs 47%, Pb 28%, Cl 25%"}, {"frequency_cm-1": 62, "symmetry": "A2u (∥ c)", "relative_intensity": 0, "raman_active": false, "kinetic_energy": "Cs 84%"}, {"frequency_cm-1": 63, "symmetry": "A2u (∥ c)", "relative_intensity": 6, "raman_active": false, "kinetic_energy": "Cl 42%, Cs 31%, Pb 27%"}, {"frequency_cm-1": 64, "symmetry": "Eg", "relative_intensity": null, "raman_active": true, "kinetic_energy": "Cs 98%"}, {"frequency_cm-1": 67, "symmetry": "Eu (⊥ c)", "relative_intensity": 9, "raman_active": false, "kinetic_energy": "Cs 58%, Cl 23%, Pb 20%"}, {"frequency_cm-1": 77, "symmetry": "A2g", "relative_intensity": null, "raman_active": false, "kinetic_energy": "Cs 66%, Cl 34%"}, {"frequency_cm-1": 87, "symmetry": "A2g", "relative_intensity": null, "raman_active": false, "kinetic_energy": "Cl 67%, Cs 33%", "motion": "stretches Cs–Cl"}, {"frequency_cm-1": 89, "symmetry": "A2u (∥ c)", "relative_intensity": 1, "raman_active": false, "kinetic_energy": "Cl 84%", "motion": "stretches Cs–Cl"}, {"frequency_cm-1": 92, "symmetry": "A1g", "relative_intensity": null, "raman_active": true, "kinetic_energy": "Cl 95%", "motion": "stretches Cs–Cl"}, {"frequency_cm-1": 95, "symmetry": "A1u", "relative_intensity": null, "raman_active": false, "kinetic_energy": "Cl 85%", "motion": "stretches Cs–Cl"}, {"frequency_cm-1": 95, "symmetry": "Eu (⊥ c)", "relative_intensity": 9, "raman_active": false, "kinetic_energy": "Cl 79%, Cs 16%", "motion": "stretches Cs–Cl"}, {"frequency_cm-1": 97, "symmetry": "Eg", "relative_intensity": null, "raman_active": true, "kinetic_energy": "Cl 94%", "motion": "stretches Cs–Cl"}, {"frequency_cm-1": 98, "symmetry": "Eu (⊥ c)", "relative_intensity": 27, "raman_active": false, "kinetic_energy": "Cl 87%", "motion": "stretches Cs–Cl"}, {"frequency_cm-1": 105, "symmetry": "Eg", "relative_intensity": null, "raman_active": true, "kinetic_energy": "Cl 89%", "motion": "stretches Cs–Cl"}, {"frequency_cm-1": 111, "symmetry": "Eu (⊥ c)", "relative_intensity": 3, "raman_active": false, "kinetic_energy": "Cl 91%", "motion": "stretches Cs–Cl"}, {"frequency_cm-1": 118, "symmetry": "Eu (⊥ c)", "relative_intensity": 27, "raman_active": false, "kinetic_energy": "Cl 84%", "motion": "stretches Cs–Cl"}, {"frequency_cm-1": 120, "symmetry": "Eg", "relative_intensity": null, "raman_active": true, "kinetic_energy": "Cl 96%", "motion": "stretches Cs–Cl"}, {"frequency_cm-1": 121, "symmetry": "A2u (∥ c)", "relative_intensity": 98, "raman_active": false, "kinetic_energy": "Cl 76%", "motion": "stretches Cs–Cl"}, {"frequency_cm-1": 124, "symmetry": "Eg", "relative_intensity": null, "raman_active": true, "kinetic_energy": "Cl 93%", "motion": "stretches Cs–Cl"}, {"frequency_cm-1": 124, "symmetry": "Eu (⊥ c)", "relative_intensity": 100, "raman_active": false, "kinetic_energy": "Cl 78%", "motion": "stretches Cs–Cl"}, {"frequency_cm-1": 126, "symmetry": "A2u (∥ c)", "relative_intensity": 5, "raman_active": false, "kinetic_energy": "Cl 58%, Cs 28%", "motion": "stretches Cs–Cl"}, {"frequency_cm-1": 130, "symmetry": "A2g", "relative_intensity": null, "raman_active": false, "kinetic_energy": "Cl 76%, Cs 24%", "motion": "stretches Cs–Cl"}, {"frequency_cm-1": 136, "symmetry": "A1u", "relative_intensity": null, "raman_active": false, "kinetic_energy": "Cl 87%", "motion": "stretches Cs–Cl"}, {"frequency_cm-1": 137, "symmetry": "A1g", "relative_intensity": null, "raman_active": true, "kinetic_energy": "Cl 100%", "motion": "stretches Cs–Cl"}, {"frequency_cm-1": 138, "symmetry": "A1u", "relative_intensity": null, "raman_active": false, "kinetic_energy": "Cl 90%"}, {"frequency_cm-1": 152, "symmetry": "Eu (⊥ c)", "relative_intensity": 18, "raman_active": false, "kinetic_energy": "Cl 84%"}, {"frequency_cm-1": 164, "symmetry": "Eg", "relative_intensity": null, "raman_active": true, "kinetic_energy": "Cl 100%"}, {"frequency_cm-1": 172, "symmetry": "Eg", "relative_intensity": null, "raman_active": true, "kinetic_energy": "Cl 99%"}, {"frequency_cm-1": 197, "symmetry": "A2g", "relative_intensity": null, "raman_active": false, "kinetic_energy": "Cl 100%"}, {"frequency_cm-1": 200, "symmetry": "A1g", "relative_intensity": null, "raman_active": true, "kinetic_energy": "Cl 100%"}]}, "ground_state": {"method": "r²SCAN+rVV10", "program": "dft", "energy_above_hull_meV_per_atom": 0, "magnetic_order": "none"}, "notes_on_the_results": {"notes": ["The second strongest line, at 121 cm⁻¹, is 98% as strong as the strongest, so a small error could make them change places.", "The Born charges, as means over directions and each element's atoms, are 1.28 for Cs, 2.98 for Pb and −1.35 for Cl. A line's dipole needn't follow from the mean Born charges, since their principal values run from 1.00 to 1.76 for Cs and from −2.04 to −0.98 for Cl."]}, "run_times": {"this_property": ["r²SCAN+rVV10 finite-difference Γ-point phonons with their ground state (22 atoms, 3×3×3 k-mesh): 1.9 min on 16 vCPUs (AMD EPYC).", "r²SCAN DFPT permittivity and Born charges with their ground state (22 atoms, 3×3×3 k-mesh, further k-points of its own for the field's response): 20 s on 16 vCPUs (AMD EPYC).", "Together these used 35 vCPU-minutes."]}}